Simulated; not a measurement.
{"formula": "Fr2KCu2Cl6", "space_group": "C2/m", "property": "magnetic ordering temperature, exchange couplings and magnons", "method": {"name": "r²SCAN linear response, with a classical Monte Carlo", "program": "The DFT code and UppASD 6.0.2"}, "notes": ["These values belong to the calculated collinear order, which may well not be the real one, and another order would have others.", "The spins are turned slightly, with all the electrons free to relax, and the energy is mapped on E = −Σ J e·e over pairs of unit vectors, so a positive J favours parallel spins.", "The Curie–Weiss temperature is much rougher than an ordering temperature, and can have the wrong sign where couplings compete.", "A coupling's neighbours are the number of such pairs that an atom of its first site has, on average.", "The values leave out spin–orbit coupling.", "The remaining notes are on the crystal's structure and ground state.", "Nearly all the compounds of Fr from which the hull is built are copies of like elements' compounds, so a missing competing phase is likelier than usual.", "r²SCAN binds monovalent Cu in halides too weakly against divalent Cu and the metal, by 0.3 to 0.5 eV for each Cu atom in our tests against measurement. So it makes the real CuCl, CuBr and CuI unstable, and halides with less Cu too stable.", "Without a U, r²SCAN+rVV10 can turn an insulating oxide or halide with moments into a metal.", "r²SCAN+rVV10 can give a metal moments that are too large, or that the real one lacks, and can choose the wrong order."], "caution": "Some of these results are doubtful; see the notes after them.", "values": {"curie_temperature_K": 16, "mean_field_temperature_K": 35, "curie_weiss_temperature_K": 35, "model_keeps_the_order": true, "magnon_bandwidth_meV": 70, "spin_wave_stiffness_meV_Å2": 82, "exchange_stiffness_pJ_per_m": 0.1, "mean_spins_with_what_they_induce_μB": {"Cu": 0.5}, "chief_couplings": [{"pair": "Cu–Cu", "distance_Å": 2.82, "neighbours": 1, "J_meV": 2.51}, {"pair": "Cu–Cu", "distance_Å": 5.74, "neighbours": 1, "J_meV": 0.06}, {"pair": "Cu–Cu", "distance_Å": 7.39, "neighbours": 2, "J_meV": 2.96}, {"pair": "Cu–Cu", "distance_Å": 7.59, "neighbours": 4, "J_meV": 0.12}]}, "structure": {"cell": {"a": 13.26, "b": 7.385, "c": 8.044, "beta": 117.91}, "sites": [["Fr", "4i", 0.2239, 0, 0.7121], ["K", "2a", 0, 0, 0], ["Cu", "4i", 0.4424, 0, 0.302], ["Cl", "4i", 0.2579, 0, 0.1975], ["Cl", "8j", 0.0428, 0.26, 0.3134]], "relaxed_in": "r²SCAN+rVV10", "starting_structure": "a guess, made by putting other elements into another crystal's structure, with its cell estimated from like compounds, by learned potentials and a fit to DFT's volumes"}, "ground_state": {"method": "r²SCAN+rVV10", "program": "dft", "energy_above_hull_meV_per_atom": 40, "magnetic_order": "ferromagnetic", "kind_of_order_is_decided_in_this_method": false}, "notes_on_the_results": {"notes": ["An oxide or a halide without a gap is often a false metal, whose couplings can be far from the real crystal's.", "In this calculation it is a metal.", "All of one atom's couplings add up to: Cu +9.05 meV. The model fades them out between 12 and 24 Å, and each sum is of the faded ones, though the chief couplings are given whole.", "In the model this order is stable against every small turn, so no spiral, canting or other order lies lower.", "Moments this small change their size as they turn, which the model leaves out, so the temperatures may be wrong by a factor of two or more.", "The magnons are from linear spin-wave theory without anisotropy. Their stiffness is the geometric mean of three principal values that run from 18 to 640 meV Å². The higher magnons would be broadened by the electrons' spin flips. The model holds these small moments at a fixed size, so its magnons may be far off.", "The response is on a k-mesh of 288 points, with a smearing of 0.1 eV.", "A metal's distant couplings converge slowly. In our test on 142 metals of up to 16 atoms, by the force theorem, a k-mesh 1.5 times as fine, with the couplings faded out by 36 Å, changed the mean-field temperature by a median 1%. It changed those stiffnesses and magnon speeds that we would give as values by a median 3%, and one in ten by over 14%, and it reversed the order's stability against small turns in 9 of the metals.", "The remaining notes are on the crystal's structure and ground state.", "The crystal's relaxation moved far from the starting structure.", "The magnetic order is undecided, since the lowest states are too close to rank with confidence.", "The ground state's Fermi level lies about 0.2 eV above a gap of about 0.5 eV, with 1 electron between them for every 11 atoms, and about 0.2 eV below a gap of about 3.2 eV, with 1 hole between them for every 11 atoms."]}, "run_times": {"this_property": ["r²SCAN single point (11 atoms, 48 k-points, spin-polarised, light settings): 68 s on 4 vCPUs (Intel Xeon).", "r²SCAN single point with exchange couplings (11 atoms, 288 k-points, spin-polarised): 7.0 min on 16 vCPUs (Intel Xeon).", "UppASD, classical Heisenberg Monte Carlo temperature scan with the model's ground state and spin waves (2 spins and 333 couplings per cell, supercells of some thousands of spins): 75 s on 2 vCPUs (AMD EPYC).", "Together these used 2.0 vCPU-hours."]}}